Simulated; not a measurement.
{"formula": "Ca3Au8In", "space_group": "R3m", "property": "Mössbauer parameters", "of": {"nucleus": "197Au"}, "method": {"name": "r²SCAN", "program": "dft", "known_error": "Those of linear gold(I) were 11 to 38% too small, and those of square-planar gold(III) up to 1.9 mm/s off, most of all where the measured one is near zero."}, "notes": ["Spin–orbit coupling is left out, which can move the gradients at and beside Au and In. In our tests it moved some heavy elements' by next to nothing, and Bi's in Bi₂Se₃ by over half."], "values": {"sites": {"Au1": {"isomer_shift_mm_per_s": null, "quadrupole_splitting_mm_per_s": -2.14, "Vzz_1e21_V_per_m2": -20.2, "asymmetry": 0, "Vzz_axis": "along c"}, "Au2": {"isomer_shift_mm_per_s": null, "quadrupole_splitting_mm_per_s": -2.55, "Vzz_1e21_V_per_m2": -24.1, "asymmetry": 0, "Vzz_axis": "along c"}, "Au3": {"isomer_shift_mm_per_s": null, "quadrupole_splitting_mm_per_s": -2.38, "Vzz_1e21_V_per_m2": -21.9, "asymmetry": 0.39, "Vzz_axis": "at 36° to its shortest bond (to Au)"}, "Au4": {"isomer_shift_mm_per_s": null, "quadrupole_splitting_mm_per_s": -2.55, "Vzz_1e21_V_per_m2": -24.0, "asymmetry": 0.03, "Vzz_axis": "at 34° to its shortest bond (to Au)"}}}, "structure": {"cell": {"a": 5.6, "c": 27.66}, "sites": [["Ca", "3a", 0, 0, 0], ["Ca", "3a", 0, 0, 0.1293], ["Ca", "3a", 0, 0, 0.5144], ["Au", "3a", 0, 0, 0.3184], ["Au", "3a", 0, 0, 0.8186], ["Au", "9b", 0.1655, 0.8345, 0.4032], ["Au", "9b", 0.168, 0.832, 0.9007], ["In", "3a", 0, 0, 0.6369]], "relaxed_in": "r²SCAN", "starting_structure": "a calculated one from the Alexandria database"}, "ground_state": {"method": "r²SCAN", "program": "dft", "energy_above_hull_meV_per_atom": 93, "magnetic_order": "none"}, "notes_on_the_results": {"notes": ["The parameters are for atoms at rest. Velocities are for the γ ray of 77.3 keV. The splitting has the sign of eQVzz, for the ground level's tabulated quadrupole moment Q of +547 mb (Stone, IAEA, INDC(NDS)-0833, 2021). A site's number counts its element's sites in the structure's order.", "At Au1 the isomer shift comes out as +1.42 mm/s.", "At Au2 the isomer shift comes out as +2.17 mm/s.", "At Au3 the isomer shift comes out as +1.93 mm/s.", "At Au4 the isomer shift comes out as +2.04 mm/s.", "By Löwdin's projections in the DFT code, Au2's d orbitals hold 9.70 electrons, and dxy + dx²−y² − (dxz + dyz)/2 − dz² is +0.03, with z along the axis of Vzz; Au3's d orbitals hold 9.70 electrons, and dxy + dx²−y² − (dxz + dyz)/2 − dz² is +0.02, with z along the axis of Vzz; Au4's d orbitals hold 9.70 electrons, and dxy + dx²−y² − (dxz + dyz)/2 − dz² is +0.02, with z along the axis of Vzz. These counts move charge from anions to cations, so they compare only between sites with like neighbours, and to about 0.03 electron. A positive imbalance makes Vzz more positive, but uneven p orbitals, which aren't counted, often outweigh it.", "The isomer shift is against a source in Pt, from the density at the nucleus by a straight line that is fitted to the measured shifts of 12 sites. It misses those by nearly a fifth of their range, so the shift isn't given as a value."]}, "run_times": {"this_property": ["r²SCAN single point with electric field gradients (12 atoms, 864 k-points): 3.2 min on 4 vCPUs (Intel Xeon).", "r²SCAN single point with electric field gradients on a coarser k-mesh as a check (12 atoms, 392 k-points): 32 s on 4 vCPUs (Intel Xeon).", "r²SCAN single point (12 atoms, 392 k-points): 1.8 min on 4 vCPUs (Intel Xeon).", "Together these used 22 vCPU-minutes."]}}